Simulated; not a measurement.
{"formula": "In2Te2S", "space_group": "C2/m", "property": "effective masses", "method": {"name": "r²SCAN+rVV10 without spin–orbit coupling or phonons, as the bare bands' conductivity masses, averaged over each edge's carriers at 300 K", "program": "The DFT code and BoltzTraP2 26.3.1", "known_error": "In our tests against HSE06 with spin–orbit coupling, r²SCAN's mean masses were 8% off for the electrons of 12 semiconductors and 13% off for the holes of nine, which were mostly too light."}, "notes": ["The layers lie in the bc plane.", "A carrier's mass is the harmonic mean over directions.", "The distance to the next band is the least at one k-point, among the states within 0.1 eV of the edge.", "Spin–orbit coupling on its heavy atoms can change the masses markedly.", "Coordinates of k are in the reciprocal axes of the conventional cell.", "The remaining notes are on the crystal's structure and ground state.", "The gap in r²SCAN+rVV10 is typically 20 to 30% too narrow, by our tests.", "With spin–orbit coupling a gap in r²SCAN+rVV10 is usually too narrow, so it needn't be nearer the real one than the gap without."], "values": {"electron_mass_mₑ": 0.4, "electron_masses_by_direction_mₑ": {"along b": 0.19, "at 12° from the normal to the ab plane": 0.49, "at 12° from a": 3.3}, "electron_mass_within_layers_mₑ": 0.28, "electron_density_of_states_mass_mₑ": 0.67, "effective_density_of_conduction_states_at_300_K_per_cm3": 1.4e+19, "conduction_bottom_at": "zone-boundary point k = (1, 0, 0)", "distance_to_the_next_conduction_band_eV": 0.23, "hole_mass_mₑ": 0.77, "hole_masses_by_direction_mₑ": {"along b": 0.31, "at 7° from a": 1.9, "at 7° from the normal to the ab plane": 9.2}, "hole_mass_within_layers_mₑ": 0.57, "hole_density_of_states_mass_mₑ": 1.3, "effective_density_of_valence_states_at_300_K_per_cm3": 3.9e+19, "valence_top_at": "Γ", "distance_to_the_next_valence_band_eV": 0.16}, "structure": {"cell": {"a": 15.414, "b": 4.317, "c": 11.884, "beta": 118.47}, "sites": [["In", "4i", 0.1514, 0, 0.0056], ["In", "4i", 0.2192, 0, 0.3619], ["Te", "4i", 0.1454, 0, 0.5438], ["Te", "4i", 0.3676, 0, 0.1578], ["S", "4i", 0.0816, 0, 0.1502]], "relaxed_in": "r²SCAN+rVV10", "starting_structure": "a calculated one from the Alexandria database"}, "ground_state": {"method": "r²SCAN+rVV10", "program": "dft", "energy_above_hull_meV_per_atom": 65, "magnetic_order": "none"}, "run_times": {"this_property": ["r²SCAN+rVV10 single point with band energies, 6 runs (10 atoms, 36 k-points): from 10 s (bands at 43 k-points) to 20 s (bands at 320 k-points) on 16 vCPUs (AMD EPYC), summing to 92 s.", "BoltzTraP2, band interpolation and Boltzmann transport (10 atoms, 7 bands, 775 irreducible k-points): 29 s on 4 vCPUs (AMD EPYC).", "Together these used 26 vCPU-minutes."]}}